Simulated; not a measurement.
{"formula": "HgCdS2", "space_group": "P-4m2", "property": "electric field gradients and quadrupole couplings", "method": {"name": "r²SCAN+rVV10", "program": "dft", "known_error": "These runs use's own PAW data, which differ from the ground state's."}, "notes": ["The gradients are for atoms at rest. Vzz is the tensor's principal value of largest size. A coupling is the size of eQVzz/h, for the isotope's tabulated quadrupole moment Q (Stone, IAEA, INDC(NDS)-0833, 2021).", "Spin–orbit coupling is left out, which can move the gradients at and beside Hg. In our tests it moved some heavy elements' by next to nothing, and Bi's in Bi₂Se₃ by over half.", "We haven't compared a gradient at Hg with measurement, so the known error doesn't cover it.", "The remaining notes are on the crystal's structure and ground state.", "Without spin–orbit coupling, a narrow gap in r²SCAN+rVV10 of a compound of Sb, Te, Hg or Tl can be too wide as well as too narrow."], "caution": "Some of these results are doubtful; see the notes after them.", "values": {"sites": {"Hg": {"Vzz_1e21_V_per_m2": -0.49, "asymmetry": 0.0, "Vzz_axis": "along c", "isotope": "201Hg", "quadrupole_coupling_size_MHz": 4.55, "highest_NQR_line_MHz": 2.28}, "Cd": {"Vzz_1e21_V_per_m2": 0.59, "asymmetry": 0.0}, "S": {"Vzz_1e21_V_per_m2": 2.62, "asymmetry": 0.96, "isotope": "33S", "quadrupole_coupling_size_MHz": 4.4, "highest_NQR_line_MHz": 2.52}}}, "structure": {"cell": {"a": 4.16, "c": 5.85}, "sites": [["Hg", "1a", 0, 0, 0], ["Cd", "1c", 0.5, 0.5, 0.5], ["S", "2g", 0, 0.5, 0.2533]], "relaxed_in": "r²SCAN+rVV10", "starting_structure": "a calculated one from the Open Quantum Materials Database"}, "ground_state": {"method": "r²SCAN+rVV10", "program": "dft", "energy_above_hull_meV_per_atom": 26, "magnetic_order": "none"}, "notes_on_the_results": {"notes": ["Where the asymmetry is near 1, Vzz's sign and axis say little."]}, "run_times": {"this_property": ["r²SCAN+rVV10 single point with electric field gradients (4 atoms, 392 k-points): 13 s on 4 vCPUs (Intel Xeon)."]}}